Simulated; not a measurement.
{"formula": "Tl2PO3", "space_group": "Pbca", "property": "refractive index and optical absorption", "method": {"name": "r²SCAN by independent particles, moved to HSE06's gap, without excitons, local fields, phonons or spin–orbit coupling", "program": "dft", "known_error": "In our tests on 54 crystals with direct gaps over 1.2 eV, it missed the refractive index measured below the gap by 3% on average, while Abbe numbers were about a quarter too high, and absorption near the edge was often only half the measured."}, "notes": ["If p, d or f levels of Tl form a band edge, spin–orbit coupling mixes them, which can brighten a weak or forbidden transition, though not one that parity forbids.", "The onsets share the error of HSE06's gap. In our tests on 150 semiconductors to which it gave 1 to 4 eV, HSE06 missed the measured gap by 0.3 eV on average, and was up to about 1 eV too narrow in ionic ones.", "Coordinates of k are in the reciprocal axes of the conventional cell.", "The remaining notes are on the crystal's structure and ground state.", "The gap in r²SCAN is typically 20 to 30% too narrow, by our tests.", "With spin–orbit coupling a gap in r²SCAN is usually too narrow, so it needn't be nearer the real one than the gap without."], "caution": "Some of these results are doubtful; see the notes after them.", "structure": {"cell": {"a": 5.424, "b": 13.197, "c": 12.608}, "sites": [["Tl", "8c", -0.0006, 0.0753, 0.1501], ["Tl", "8c", 0.061, 0.2177, 0.8593], ["P", "8c", 0.0232, 0.0643, 0.5548], ["O", "8c", 0.0905, 0.5336, 0.839], ["O", "8c", 0.1068, 0.6572, 0.9928], ["O", "8c", 0.1937, 0.5789, 0.5598]], "relaxed_in": "r²SCAN", "starting_structure": "a calculated one from the Materials Project"}, "values": {"refractive_index_at_long_wavelengths": 2.12, "electronic_permittivity": 4.48, "refractive_index_at_589_nm": 2.21, "refractive_index_at_589_nm_by_polarisation": {"along a": 2.24, "along b": 2.22, "along c": 2.17}, "birefringence_at_long_wavelengths": 0.053, "birefringence_at_589_nm": 0.067, "abbe_number": 16, "onset_of_direct_absorption_at_1_per_μm_eV": 3.63, "onset_above_band_gap_eV": 0.18, "onset_of_direct_absorption_at_10_per_μm_eV": 4.04, "direct_absorption_at_589_nm_per_μm": 0, "efficiency_of_an_ideal_solar_cell_0.5_μm_thick_by_direct_absorption_percent": 0.7}, "ground_state": {"method": "r²SCAN", "program": "dft", "energy_above_hull_meV_per_atom": 35, "magnetic_order": "none"}, "notes_on_the_results": {"notes": ["Every transition is moved up by 0.53 eV, which makes the least direct gap 3.62 eV, as in HSE06. The band gap in HSE06 is 3.45 eV, and without phonons nothing is absorbed between the two.", "The transition across r²SCAN's least direct gap, at a point near k = (0.14, 0.03, 0.09), is weak: its Kane energy 2|p|²/m is 0.37 eV, as a mean over polarisations (0.97 along a, 0.01 along b and 0.12 along c). The first transition at that point whose mean Kane energy is 1 eV or more lies 0.63 eV higher.", "The polarisations' onsets lie close together: their spread, from where one reaches 1 per μm to where all do, is 0.07 eV.", "Up to 11 eV, the mean ε₂, smoothed by 0.1 eV, has a peak of 5.8 at 5.4 eV.", "Spin–orbit coupling, which is left out, narrows the least direct gap by 0.15 eV, and may move the onsets by as much.", "The remaining notes are on the crystal's structure and ground state.", "The ground state's band edges weren't searched for again with spin–orbit coupling, so its gap with that may be too wide."]}, "run_times": {"this_property": ["HSE06 single point with band energies (48 atoms, 8 k-points, bands at 7 k-points): 81 s on 32 vCPUs (AMD EPYC).", "r²SCAN single point with independent-particle optics (48 atoms, 24 k-points, 12-point k-mesh for the optics, 372 bands, k·p interpolation between the k-points): 69 s on 16 vCPUs (AMD EPYC).", "r²SCAN single point with independent-particle optics (48 atoms, 24 k-points, 1 k-point for the optics, 84 empty bands): 32 s on 16 vCPUs (AMD EPYC).", "Together these used 70 vCPU-minutes."]}}